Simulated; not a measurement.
{"formula": "ScMgSi", "space_group": "I4/mmm", "property": "relaxed structure and formation energy", "method": {"name": "r²SCAN", "program": "dft", "known_error": "On alloys and other crystals with few anions or none in our tests, it missed measured formation enthalpies by 0.05 eV per atom and volumes by 1.5% on average. Its competing phases and elements may have used any of our builds. Put on one zero, their energies agreed within 0.13 meV per atom in nine of ten, but about one magnetic run in fifty ended in another state."}, "notes": ["A learned potential took the relaxation's first steps, and DFT finished it. No distortion of lower symmetry was looked for, except any that an order of spins or orbitals brings, so the crystal may be unstable against one.", "The hull is built from a list of measured and predicted phases of these elements, in the same method. Most of those were relaxed by a learned potential and then loosely by DFT, which in a few left the potential's cell as it was.", "In our tests the cohesive energies of 22 transition metals missed by 0.4 eV per atom on average, and a compound carries its elements' errors in proportion.", "The states at the Fermi level are averaged over about 0.1 eV.", "The formation energy is relative to hcp Sc (ferromagnetic in r²SCAN, unlike the real metal; the moments lower that metal by about 40 meV per Sc atom), hcp Mg and diamond Si.", "Our list of phases has no other structure of this formula, so none was compared."], "structure": {"cell": {"a": 3.983, "c": 14.53}, "sites": [["Sc", "4e", 0, 0, 0.1723], ["Mg", "4c", 0, 0.5, 0], ["Si", "4e", 0, 0, 0.3614]], "relaxed_in": "r²SCAN", "before_relaxation": {"source": "a guess, made by putting other elements into a structure that a learned potential had relaxed, and scaling its cell", "space_group": "I4/mmm", "cell": {"a": 4.04, "c": 14.562}, "sites": [["Sc", "4e", 0, 0, 0.1653], ["Mg", "4c", 0, 0.5, 0], ["Si", "4e", 0, 0, 0.3582]]}}, "values": {"formation_energy_eV_per_atom": -0.528, "energy_above_hull_meV_per_atom": 61, "cohesive_energy_eV_per_atom": 4.0, "band_gap_eV": 0.0, "states_at_fermi_level_per_eV_per_atom": 0.32, "unenhanced_sommerfeld_coefficient_mJ_per_K2_per_mol_of_atoms": 0.75, "density_g_per_cm3": 2.81, "volume_Å3_per_atom": 19.21, "magnetic_order": "none", "dimensions_of_bonding": 3, "is_polar": false, "nearest_neighbours_Å": {"Sc–Si": 2.75, "Mg–Mg": 2.82}, "neighbours": {"Sc": "5 Si (1 at 2.75 and 4 at 2.86 Å), 4 Mg at 3.20 Å and 4 Sc at 3.61 Å", "Mg": "4 Mg at 2.82 Å, 4 Si at 2.83 Å and 4 Sc at 3.20 Å [cuboctahedron]", "Si": "5 Sc (1 at 2.75 and 4 at 2.86 Å) and 4 Mg at 2.83 Å"}, "shortest_distances_of_other_pairs_Å": {"Si–Si": 3.98}, "lowest_mixture_of_other_formulas": [{"formula": "Sc2MgSi2", "space_group": "P4/mbm", "share_of_atoms": 0.833, "formation_energy_eV_per_atom": -0.707, "structure_is_by_analogy": true}, {"formula": "Mg", "share_of_atoms": 0.167}], "energy_above_that_mixture_meV_per_atom": 61}, "notes_on_the_results": {"notes": ["No lower state came from starting with parallel spins."]}, "run_times": {"relaxation_and_ground_state": ["The learned potential PET-MAD, first guess at the structure, which DFT may not use (6 atoms): 14 s on 4 vCPUs (AMD EPYC).", "r²SCAN single point, 5 runs (6 atoms): from 7 s (400 k-points, light settings) to 12 s (72 k-points, spin-polarised) on 4 vCPUs (Intel Xeon), summing to 50 s.", "r²SCAN relaxation (6 atoms, 400 k-points, 5 steps): 15 s on 4 vCPUs (Intel Xeon).", "r²SCAN single point with band energies (6 atoms, 400 k-points, bands at 172 k-points): 19 s on 4 vCPUs (Intel Xeon).", "Together these used 6.5 vCPU-minutes."]}}